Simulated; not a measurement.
{"formula": "Nb5Ru6Al", "space_group": "Immm", "property": "electric field gradients and quadrupole couplings", "method": {"name": "r²SCAN", "program": "dft", "known_error": "In our tests on 74 crystals, 83 quadrupole couplings of various elements lay typically 10% from the measured ones, and within 25% four times in five, though small ones can be far off."}, "notes": ["The gradients are for atoms at rest. Vzz is the tensor's principal value of largest size. A coupling is the size of eQVzz/h, for the isotope's tabulated quadrupole moment Q (Stone, IAEA, INDC(NDS)-0833, 2021). A site's number counts its element's sites in the structure's order."], "caution": "Some of these results are doubtful; see the notes after them.", "structure": {"cell": {"a": 4.412, "b": 6.122, "c": 13.652}, "sites": [["Nb", "2a", 0, 0, 0], ["Nb", "4i", 0, 0, 0.3343], ["Nb", "4j", 0.5, 0, 0.1724], ["Ru", "4h", 0, 0.2498, 0.5], ["Ru", "8l", 0, 0.2514, 0.1567], ["Al", "2d", 0.5, 0, 0.5]], "relaxed_in": "r²SCAN", "starting_structure": "a calculated one from the Alexandria database"}, "values": {"sites": {"Nb1": {"Vzz_1e21_V_per_m2": 3.59, "asymmetry": 0.35, "isotope": "93Nb", "quadrupole_coupling_size_MHz": 27.8, "highest_NQR_line_MHz": 4.58}, "Nb2": {"Vzz_1e21_V_per_m2": -1.68, "asymmetry": 0.57, "isotope": "93Nb", "quadrupole_coupling_size_MHz": 13.0, "highest_NQR_line_MHz": 2.1}, "Nb3": {"Vzz_1e21_V_per_m2": -1.43, "asymmetry": 0.57, "isotope": "93Nb", "quadrupole_coupling_size_MHz": 11.0, "highest_NQR_line_MHz": 1.79}, "Ru1": {"Vzz_1e21_V_per_m2": -2.22, "asymmetry": 0.41, "isotope": "101Ru", "quadrupole_coupling_size_MHz": 24.7, "highest_NQR_line_MHz": 7.18}, "Ru2": {"Vzz_1e21_V_per_m2": -2.57, "asymmetry": 0.07, "isotope": "101Ru", "quadrupole_coupling_size_MHz": 28.6, "highest_NQR_line_MHz": 8.58}, "Al": {"Vzz_1e21_V_per_m2": 0.47, "asymmetry": 0.85, "Vzz_axis": "along a", "isotope": "27Al", "quadrupole_coupling_size_MHz": 1.67, "highest_NQR_line_MHz": 0.453}}}, "ground_state": {"method": "r²SCAN", "program": "dft", "energy_above_hull_meV_per_atom": 65, "magnetic_order": "none"}, "notes_on_the_results": {"notes": ["By Löwdin's projections, Al's p orbital along the axis of Vzz holds 0.79 electrons, and the two across it 0.80 each on average. These counts move charge from anions to cations, so they compare only between sites with like neighbours, and to about 0.03 electron. In our tests an imbalance of under 0.2 electron followed the gradient poorly.", "At Nb1, Nb2, Nb3, Ru1 and Ru2, a coarser mesh of k-points may change the gradient by up to a quarter, or by 0.04 × 10²¹ V/m² where it is small.", "Where the asymmetry is near 1, Vzz's sign and axis say little."]}, "run_times": {"this_property": ["r²SCAN single point with electric field gradients (12 atoms, 1,125 k-points): 11 s on 16 vCPUs (AMD EPYC).", "r²SCAN single point with electric field gradients (12 atoms, 480 k-points): 25 s on 4 vCPUs (AMD EPYC).", "r²SCAN single point (12 atoms, 480 k-points): 33 s on 4 vCPUs (AMD EPYC).", "Together these used 6.8 vCPU-minutes."]}}